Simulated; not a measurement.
{"formula": "Y2CoGa8", "space_group": "P4/mmm", "property": "surface energy and work function", "of": {"face": "(1 0 0)", "terminations": ["Y2CoGa3, with 5 Ga at 2.10 Å beneath it as cut", "5 Ga, with Y2CoGa3 at 2.10 Å beneath it as cut"]}, "method": {"name": "r²SCAN on a slab", "program": "dft", "known_error": "In our r²SCAN tests, work functions were 0.2 eV too low on average and up to 0.7 (37 faces of 16 crystals), and five elements' mean surface energies within 21% of measurement; compounds' are untested."}, "notes": ["The slab has no spin, so any moment that Co would take up at the face is left out.", "The surface stress is rough: in our test on one face of a metal, it went from 0.8 to 1.9 N/m with the mesh and the thickness.", "The cut breaks 21.6 Ga–Ga (2.94 to 3.03 Å), 17.3 Y–Ga (2.97 to 3.00 Å) and 4.3 Co–Ga (2.46 Å) bonds per nm², for the two new faces together.", "The slab's two sides differ, so its energy and stress are their means, and any pair of numbers is in the order of the terminations.", "The slab is bare and stoichiometric. A learned potential (PET-OMat) chose its cut and starting positions, from which r²SCAN relaxed it, with its middle held. A reconstruction may have been missed, and no other thickness was tried.", "The remaining notes are on the crystal's structure and ground state.", "r²SCAN puts the magnetic metals Cr, Fe and Co too low in energy beside many of their compounds, so one that has been made can seem unstable, most of all where that element is among its competing phases."], "caution": "Some of these results are doubtful; see the notes after them.", "structure": {"cell": {"a": 4.206, "c": 11.024}, "sites": [["Y", "2g", 0, 0, 0.3055], ["Co", "1a", 0, 0, 0], ["Ga", "2e", 0, 0.5, 0.5], ["Ga", "2h", 0.5, 0.5, 0.3017], ["Ga", "4i", 0, 0.5, 0.1151]], "relaxed_in": "r²SCAN", "starting_structure": "a calculated one from the Materials Project", "slab": {"atoms": 33, "thickness_A": 12.6, "surface_cell": {"a": 4.21, "b": 11.02, "gamma": 90.0}}}, "values": {"mean_surface_energy_J_per_m2": 1.06, "work_function_eV": [3.61, 4.54], "mean_tensile_surface_stress_averaged_over_directions_N_per_m": 2.0, "outer_atoms_move_out_from_slab_middle_A": [{"Y": 0.04, "Co": -0.15, "Ga": {"least": -0.18, "greatest": 0.1}}, {"Ga": {"least": -0.07, "greatest": 0.25}}]}, "ground_state": {"method": "r²SCAN", "program": "dft", "energy_above_hull_meV_per_atom": 21, "magnetic_order": "none"}, "notes_on_the_results": {"notes": ["Relaxing moves Ga atoms by up to 2.1 Å, so the values are of a face that has rearranged, and may no longer end as it was cut."]}, "run_times": {"this_property": ["The learned potential PET-OMat, first guess at the structure, which DFT may not use (11 atoms): 8 s on 4 vCPUs (Intel Xeon).", "The learned potential PET-OMat, screening and relaxations of candidate slabs, 3 runs (at most 112 atoms): from 48 s (1 face) to 6.2 min (12 faces) on 16 vCPUs, summing to 10 min.", "r²SCAN relaxation in a fixed cell, 4 runs (cell with vacuum): from 47 s (33 atoms, 36 k-points, 5 steps) to 4.9 min (66 atoms, 20 k-points, 13 steps) on 16 vCPUs (AMD EPYC), summing to 8.3 min.", "r²SCAN single point, 8 runs: from 23 s (11 atoms, 1,105 k-points) to 1.7 min (66 atoms, 35 k-points, cell with vacuum) on 16 vCPUs (AMD EPYC), summing to 6.7 min.", "Together these used 6.7 vCPU-hours.", "These runs were for 4 cuts of its faces together."]}}